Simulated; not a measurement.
{"formula": "Sc2Pt4InSi", "space_group": "Amm2", "property": "electric field gradients and quadrupole couplings", "method": {"name": "r²SCAN", "program": "dft", "known_error": "These runs use's own PAW data, which differ from the ground state's."}, "notes": ["The gradients are for atoms at rest. Vzz is the tensor's principal value of largest size. A coupling is the size of eQVzz/h, for the isotope's tabulated quadrupole moment Q (Stone, IAEA, INDC(NDS)-0833, 2021). A site's number counts its element's sites in the structure's order.", "Spin–orbit coupling is left out, which can move the gradients at and beside Pt and In. In our tests it moved some heavy elements' by next to nothing, and Bi's in Bi₂Se₃ by over half."], "caution": "Some of these results are doubtful; see the notes after them.", "values": {"sites": {"Sc1": {"Vzz_1e21_V_per_m2": 2.04, "asymmetry": 0.13, "isotope": "45Sc", "quadrupole_coupling_size_MHz": 10.9, "highest_NQR_line_MHz": 2.32}, "Sc2": {"Vzz_1e21_V_per_m2": 2.94, "asymmetry": 0.07, "isotope": "45Sc", "quadrupole_coupling_size_MHz": 15.6, "highest_NQR_line_MHz": 3.34}, "Pt1": {"Vzz_1e21_V_per_m2": 17.2, "asymmetry": 0.22, "Vzz_axis": "along b"}, "Pt2": {"Vzz_1e21_V_per_m2": -24.0, "asymmetry": 0.98}, "In": {"Vzz_1e21_V_per_m2": 11.1, "asymmetry": 0.6, "isotope": "115In", "quadrupole_coupling_size_MHz": 208, "highest_NQR_line_MHz": 33.6}, "Si": {"Vzz_1e21_V_per_m2": -2.04, "asymmetry": 0.93}}}, "structure": {"cell": {"a": 7.337, "b": 3.449, "c": 10.834}, "sites": [["Sc", "2a", 0, 0, 0], ["Sc", "2b", 0.5, 0, 0.061], ["Pt", "4c", 0.2243, 0, 0.6515], ["Pt", "4c", 0.3114, 0, 0.3972], ["In", "2a", 0, 0, 0.2721], ["Si", "2b", 0.5, 0, 0.7878]], "relaxed_in": "r²SCAN", "starting_structure": "a calculated one from the Open Quantum Materials Database"}, "ground_state": {"method": "r²SCAN", "program": "dft", "energy_above_hull_meV_per_atom": 104, "magnetic_order": "none"}, "notes_on_the_results": {"notes": ["By Löwdin's projections in the DFT code, Pt1's d orbitals hold 9.05 electrons, and dxy + dx²−y² − (dxz + dyz)/2 − dz² is −0.08, with z along the axis of Vzz; Pt2's d orbitals hold 9.01 electrons, and dxy + dx²−y² − (dxz + dyz)/2 − dz² is +0.09, with z along the axis of Vzz. These counts move charge from anions to cations, so they compare only between sites with like neighbours, and to about 0.03 electron. A positive imbalance makes Vzz more positive, but uneven p orbitals, which aren't counted, often outweigh it.", "The gradient at Pt1 and Pt2 is what is left of large parts that cancel.", "At Sc1, Sc2, In and Si, a coarser mesh of k-points may change the gradient by up to a quarter, or by 0.04 × 10²¹ V/m² where it is small.", "We haven't compared a gradient at Pt1 and Pt2 with measurement, so the known error doesn't cover it.", "Where the asymmetry is near 1, Vzz's sign and axis say little."]}, "run_times": {"this_property": ["r²SCAN single point with electric field gradients (8 atoms, 3,024 k-points): 5.7 min on 4 vCPUs (Intel Xeon).", "r²SCAN single point with electric field gradients on a coarser k-mesh as a check (8 atoms, 1,296 k-points): 67 s on 4 vCPUs (Intel Xeon).", "r²SCAN single point (8 atoms, 750 k-points): 85 s on 4 vCPUs (Intel Xeon).", "Together these used 33 vCPU-minutes."]}}